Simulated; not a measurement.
{"material": "amorphous LaAlO₃", "nominal_atomic_percent": {"Al": 20.0, "La": 20.0, "O": 60.0}, "how_its_cells_were_made": "The learned potential PET-MAD-S 1.6 cooled 6 melts of about 100 atoms (starting temperature 3300 to 4000 K) at 72 to 88 K/ps, with its pressure corrected to DFT's, to 45% of their starting temperature, and then to 300 K in a few ps. VASP, in r²SCAN+rVV10 without spin, then relaxed each glass's atoms and volume at 0 K. Springs kept the hot anions from pairing. So fast a quench leaves more disorder than a real glass has, and the composition may really crystallise or unmix.", "cell": "Number 6 of 6. One cell's values scatter about the glass's.", "atoms_in_the_cell": {"Al": 20, "La": 20, "O": 60}, "structure": {"method": "A learned potential's quench, last relaxed in r²SCAN+rVV10 by our DFT code.", "cubic_cell_side_angstrom": 11.237, "positions_angstrom": {"Al": [[6.44, 1.79, 6.48], [9.77, 7.68, 6.12], [10.43, 10.19, 4.21], [6.72, 4.96, 2.3], [3.32, 6.74, 7.6], [0.13, 2.42, 5.65], [1.63, 0.35, 3.84], [4.22, 3.06, 10.58], [9.34, 1.38, 7.68], [7.16, 10.3, 3.24], [3.06, 5.45, 4.4], [2.18, 2.9, 1.01], [9.93, 10.28, 9.48], [1.81, 5.29, 10.12], [4.55, 10.61, 5.01], [6.98, 5.54, 10.53], [9.04, 4.0, 8.76], [5.75, 7.67, 8.79], [0.25, 4.66, 3.3], [6.05, 3.48, 8.75]], "La": [[1.16, 9.66, 6.98], [3.16, 2.35, 6.57], [5.38, 7.48, 5.09], [9.87, 6.92, 9.47], [8.87, 1.89, 3.67], [7.77, 9.85, 6.78], [2.02, 8.39, 3.34], [10.96, 11.06, 1.19], [9.12, 7.31, 2.51], [5.12, 2.59, 3.32], [4.76, 0.13, 8.95], [4.11, 10.91, 1.39], [7.34, 8.96, 10.98], [10.34, 3.69, 0.54], [2.4, 8.77, 10.36], [1.18, 1.4, 9.22], [8.24, 5.0, 5.7], [7.41, 1.36, 0.35], [4.17, 6.4, 0.97], [0.63, 5.41, 6.59]], "O": [[8.95, 9.02, 8.8], [7.36, 8.99, 2.12], [9.79, 1.8, 6.06], [6.87, 6.09, 0.95], [0.12, 4.88, 10.03], [1.99, 6.68, 11.18], [9.5, 1.66, 1.41], [9.74, 5.13, 7.64], [2.7, 8.31, 8.09], [10.38, 0.02, 8.07], [5.01, 4.53, 2.16], [3.16, 10.95, 10.5], [10.75, 3.74, 4.63], [7.51, 3.87, 7.91], [10.05, 6.39, 5.0], [1.84, 10.88, 2.21], [2.93, 6.31, 5.96], [7.62, 0.94, 7.51], [1.39, 5.8, 3.96], [3.67, 0.46, 3.91], [3.92, 6.68, 3.46], [0.93, 1.93, 0.21], [3.84, 2.18, 0.99], [7.41, 3.34, 2.19], [3.63, 9.12, 5.15], [5.08, 6.78, 7.45], [11.05, 7.51, 7.37], [6.52, 0.56, 2.53], [5.22, 0.48, 6.23], [8.64, 10.74, 4.07], [6.97, 2.63, 5.05], [1.18, 3.65, 2.19], [10.03, 9.36, 5.75], [5.49, 4.64, 10.03], [2.46, 0.23, 7.63], [7.11, 5.86, 3.79], [7.98, 7.5, 6.27], [0.32, 10.02, 10.11], [8.51, 4.65, 10.33], [6.1, 9.77, 4.58], [9.35, 7.76, 0.27], [2.4, 5.54, 8.49], [4.82, 7.77, 10.3], [10.72, 9.04, 2.85], [7.24, 6.9, 9.45], [10.18, 5.2, 2.27], [10.95, 0.56, 3.52], [5.95, 10.87, 11.02], [9.71, 2.43, 9.05], [1.53, 1.67, 4.98], [3.3, 2.38, 9.21], [2.85, 4.18, 11.11], [5.3, 2.78, 7.37], [3.66, 3.86, 4.72], [0.92, 3.06, 7.11], [8.95, 10.9, 10.8], [3.38, 8.66, 1.49], [5.81, 2.22, 10.01], [1.09, 10.1, 4.73], [6.08, 9.34, 8.29]]}}, "density": {"method": "The volume that VASP's r²SCAN+rVV10 gave after the learned potential's quench.", "known_error": "It was 4% from the measured density (root mean square) in 45 oxide glasses and dense films.", "g_per_cm3": 5.01}, "thermal_conductivity": {"method": "Calculated by the harmonic theory of Allen and Feldman, in r²SCAN+rVV10 without spin, by our plane-wave PAW DFT code. That relaxed the cell's atoms again at its volume, to 0.003 eV/Å, and found its force constants by perturbation theory, at 500 eV and Γ. They were interpolated to 4×4×4 wavevectors, with the long-ranged forces of the Born charges. A mode's diffusivity sums its couplings to the others by the heat flux, and we gave that sum's delta function a Gaussian's standard deviation of 1.1 meV, which is four spacings of the lower half of the modes. The modes have Bose–Einstein statistics, and the structure is frozen at every temperature. Anharmonicity, the long free paths of sound waves, any electrons' heat and a film's interfaces are left out.", "known_error": "It usually reads low, and it failed its check on films. For about 55 bulk oxide glasses at room temperature, it gave a median 0.8 of the measured value, and 0.65 to 1.1 for eight in ten. About a quarter of those were measured as diffusivities, which we multiplied by our own heat capacities. For 19 oxide and nitride films the median was 0.8 too, but that range was 0.5 to 1.6, and it predicted the changes between one laboratory's films no better than assuming none. In–Zn and In–Ga–Zn oxides read 0.45 to 0.75, and no oxide of Hf or Zr could be checked. Other temperatures are nearly unchecked, and the cold values can be much lower still, as Si₃N₄'s was at 100 K.", "at_300_k_w_per_m_k": 0.775, "along_x_y_and_z_at_300_k_w_per_m_k": [0.793, 0.744, 0.788], "by_temperature_w_per_m_k": {"100 K": 0.404, "150 K": 0.552, "200 K": 0.654, "250 K": 0.725, "300 K": 0.775, "400 K": 0.837, "500 K": 0.872, "600 K": 0.893}}, "dielectric_response": {"method": "Perturbation theory in r²SCAN+rVV10 by our DFT code, on a shifted 2×2×2 mesh, with the ions' part from the harmonic modes at Γ. One soft mode can dominate that part in a cell.", "known_error": "These weren't themselves checked against measurements. In 356 oxide cells both constants were a median 2% above those of a method in VASP, whose static constant erred by about 25% against measured oxides. That one was 1.6 to 1.8 times too high for five of nine films with much La or Zr, and only 0.4 to 0.6 of the four highest measured constants, those of Nb₂O₅, SrTa₂O₆, LaLuO₃ and a bismuth borate.", "electronic_dielectric_constant": 3.59, "static_dielectric_constant": 18.5, "mean_born_charges_e": {"Al": 2.65, "La": 4.0, "O": -2.22}}, "run_times": ["r²SCAN+rVV10 relaxation, perturbation theory with a field and Allen–Feldman sums in our DFT code (100 atoms): 443 s on 16 vCPUs (AMD EPYC)."]}